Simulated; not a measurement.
{"formula": "Ba2Au4In3Sb", "space_group": "P-4m2", "property": "Mössbauer parameters", "of": {"nucleus": "121Sb"}, "method": {"name": "r²SCAN", "program": "dft", "known_error": "In our tests its isomer shifts missed 16 measured ones by 0.5 mm/s on average, and its quadrupole couplings missed 83 measured ones of various elements, three of them Sb's, by 10% in the median."}, "notes": ["The parameters are for atoms at rest. Velocities are for the γ ray of 37.13 keV. The coupling is eQVzz, for the ground level's tabulated quadrupole moment Q of −543 mb (Stone, IAEA, INDC(NDS)-0833, 2021).", "The isomer shift is against InSb, from the density at the nucleus by a straight line that is fitted to the measured shifts of 16 sites. In our tests that line put InSb itself at +0.47 mm/s, and not at zero. How well it ranks similar crystals hasn't been tested.", "Spin–orbit coupling is left out, which can move the gradients at and beside Au, In and Sb. In our tests it moved some heavy elements' by next to nothing, and Bi's in Bi₂Se₃ by over half."], "structure": {"cell": {"a": 4.961, "c": 10.824}, "sites": [["Ba", "2g", 0, 0.5, 0.2466], ["Au", "1a", 0, 0, 0], ["Au", "1b", 0.5, 0.5, 0], ["Au", "2g", 0, 0.5, 0.6321], ["In", "1c", 0.5, 0.5, 0.5], ["In", "2g", 0, 0.5, 0.8847], ["Sb", "1d", 0, 0, 0.5]], "relaxed_in": "r²SCAN", "starting_structure": "a calculated one from the Alexandria database"}, "values": {"sites": {"Sb": {"isomer_shift_mm_per_s": -1.1, "quadrupole_coupling_mm_per_s": 6.33, "Vzz_1e21_V_per_m2": -14.4, "asymmetry": 0, "Vzz_axis": "along c"}}}, "ground_state": {"method": "r²SCAN", "program": "dft", "energy_above_hull_meV_per_atom": 89, "magnetic_order": "none"}, "notes_on_the_results": {"notes": ["By Löwdin's projections, Sb's valence shell holds 1.67 s and 3.48 p electrons, of which the p orbital along the axis of Vzz holds 1.26 electrons, and the two across it 1.11 each on average. These counts move charge from anions to cations, so they compare only between sites with like neighbours, and to about 0.03 electron. In our tests an imbalance of under 0.2 electron followed the gradient poorly. In a few test crystals an s electron was worth about −19 mm/s of shift, and a p electron +1."]}, "run_times": {"this_property": ["r²SCAN single point with electric field gradients (10 atoms, 1,440 k-points): 33 s on 16 vCPUs (AMD EPYC).", "r²SCAN single point with electric field gradients (10 atoms, 648 k-points): 54 s on 4 vCPUs (Intel Xeon).", "r²SCAN single point (10 atoms, 384 k-points): 75 s on 4 vCPUs (Intel Xeon).", "Together these used 17 vCPU-minutes."]}}